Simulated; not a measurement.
{"formula": "Sr2HfTiO6", "space_group": "Fm-3m", "property": "electronic permittivity and Born charges", "method": {"name": "HSE06 perturbation theory, with the ions held, on the structure from r²SCAN", "program": "dft", "known_error": "In our tests of HSE06 on 19 crystals without moments, the electronic permittivity was typically 2% from the measured one, and at worst 35% too low."}, "notes": ["The indices and the reflectance, at normal incidence, hold well below the gap and above the vibrations, and the polarisability is by Clausius and Mossotti's relation.", "Tensors have x along a and y in the plane of a and b, and a Born tensor is that of the atom at its site's listed position, with a row for each direction of the field.", "The values leave out spin–orbit coupling.", "The remaining notes are on the crystal's structure and ground state.", "In a wide-gap oxide of Ti, V, Nb, Ta, Mo or W, the gap in r²SCAN is typically 0 to 15% below the measured edge of absorption, by our tests."], "caution": "Some of these results are doubtful; see the notes after them.", "structure": {"cell": {"a": 8.02}, "sites": [["Sr", "8c", 0.25, 0.25, 0.25], ["Hf", "4a", 0, 0, 0], ["Ti", "4b", 0.5, 0.5, 0.5], ["O", "24e", 0.2565, 0, 0]], "relaxed_in": "r²SCAN", "starting_structure": "a calculated one from the Alexandria database"}, "values": {"electronic_permittivity": 4.38, "refractive_index": 2.09, "principal_refractive_indices": [2.094, 2.094, 2.094], "birefringence": 0.0, "reflectance_below_the_gap": 0.125, "electronic_polarisability_Å3_per_formula_unit": 16.3, "electronic_permittivity_tensor": [[4.38, 0, 0], [0, 4.38, 0], [0, 0, 4.38]], "born_charges_e": [{"site": "Sr", "mean": 2.55}, {"site": "Hf", "mean": 6.11}, {"site": "Ti", "mean": 6.23}, {"site": "O", "mean": -2.91, "tensor": [[-4.96, 0, 0], [0, -1.88, 0], [0, 0, -1.88]]}]}, "ground_state": {"method": "r²SCAN", "program": "dft", "energy_above_hull_meV_per_atom": 23, "magnetic_order": "none"}, "notes_on_the_results": {"notes": ["The structure's stability wasn't tested in HSE06. In r²SCAN a vibration at Γ is imaginary, at 132i cm⁻¹."]}, "run_times": {"this_property": ["HSE06 single point (10 atoms, 3×3×3 k-mesh): 9 s on 16 vCPUs (AMD EPYC).", "HSE06 DFPT permittivity and Born charges with their ground state (10 atoms, 3×3×3 k-mesh, further k-points of its own for the field's response): 28 s on 16 vCPUs (AMD EPYC).", "Together these used 9.9 vCPU-minutes."]}}